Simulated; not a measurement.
{"material": "amorphous Ge₃₈Sb₂₂Te₄₀", "nominal_atomic_percent": {"Ge": 38.0, "Sb": 22.0, "Te": 40.0}, "how_its_cells_were_made": "A learned potential (a NEP) cooled 6 melts of about 100 atoms (starting temperature 1200 K) at 0.7 to 2.1 K/ps, under 0.3 GPa, and another, PET-MAD, annealed them. VASP, in r²SCAN+rVV10 without spin, then relaxed each glass's atoms and volume at 0 K. The melts were cooled under a load, which was chosen to bring six trial glasses near their measured densities. So fast a quench leaves more disorder than a real glass has, and the composition may really crystallise or unmix.", "cell": "Number 4 of 6. One cell's values scatter about the glass's.", "atoms_in_the_cell": {"Ge": 38, "Sb": 22, "Te": 40}, "structure": {"method": "A learned potential's quench, last relaxed in r²SCAN+rVV10 by our DFT code.", "cubic_cell_side_angstrom": 14.564, "positions_angstrom": {"Ge": [[6.88, 0.49, 1.02], [10.94, 10.21, 13.0], [4.61, 6.26, 12.08], [4.58, 2.92, 9.94], [7.21, 2.8, 0.14], [11.67, 13.05, 4.62], [13.04, 7.69, 5.82], [1.57, 7.82, 14.06], [6.02, 0.0, 10.78], [13.4, 11.16, 6.24], [1.21, 3.47, 10.73], [1.96, 9.88, 10.22], [8.6, 6.86, 10.55], [2.06, 1.81, 4.56], [4.12, 6.87, 3.7], [12.38, 2.27, 12.01], [13.82, 9.08, 7.73], [14.1, 9.4, 0.77], [5.43, 2.05, 7.7], [12.81, 13.07, 9.69], [4.52, 1.13, 4.48], [5.36, 8.49, 5.15], [13.7, 0.86, 6.88], [13.27, 9.33, 12.91], [7.35, 6.56, 0.54], [8.15, 5.25, 4.06], [1.55, 3.08, 13.26], [1.09, 2.43, 6.78], [6.19, 5.79, 2.63], [10.1, 6.59, 3.36], [14.4, 13.71, 14.16], [7.04, 7.84, 6.86], [1.88, 5.7, 4.41], [0.21, 7.51, 4.05], [10.43, 13.58, 6.75], [10.96, 8.5, 4.66], [5.31, 10.77, 8.34], [6.87, 4.85, 13.25]], "Sb": [[8.8, 9.75, 5.84], [10.0, 6.99, 0.71], [1.01, 5.09, 6.9], [10.57, 0.07, 13.7], [3.15, 8.6, 1.79], [4.27, 14.56, 0.55], [11.96, 8.52, 9.68], [12.75, 5.09, 6.24], [5.2, 10.59, 1.36], [0.93, 14.13, 3.56], [9.72, 9.86, 0.84], [9.38, 2.86, 3.8], [9.15, 3.33, 10.09], [1.24, 0.9, 1.01], [7.58, 5.2, 6.67], [7.38, 0.76, 3.63], [3.99, 12.06, 13.67], [13.51, 2.55, 1.71], [8.35, 13.03, 0.17], [12.08, 4.8, 3.42], [1.56, 3.64, 2.67], [7.71, 13.49, 6.55]], "Te": [[12.76, 0.94, 4.43], [14.32, 0.28, 11.75], [3.11, 5.22, 9.92], [13.33, 3.86, 9.92], [3.32, 8.92, 12.26], [1.68, 8.22, 8.24], [14.36, 11.03, 11.13], [3.49, 11.98, 9.76], [5.32, 3.44, 1.96], [8.01, 1.67, 7.36], [0.36, 13.11, 7.41], [6.24, 8.68, 14.03], [10.37, 6.5, 8.48], [6.69, 4.67, 9.84], [5.83, 8.33, 9.15], [9.51, 5.05, 12.45], [6.62, 12.49, 12.44], [9.76, 3.07, 1.04], [2.9, 5.4, 14.08], [11.85, 10.18, 2.72], [9.01, 9.33, 11.5], [4.29, 10.74, 5.91], [4.95, 4.15, 6.1], [1.37, 9.81, 3.63], [11.22, 11.3, 7.92], [7.39, 8.98, 3.51], [13.56, 4.03, 13.81], [1.16, 11.61, 0.42], [9.31, 13.13, 3.28], [13.32, 7.02, 11.66], [8.34, 1.15, 11.64], [11.52, 0.87, 8.4], [3.9, 13.34, 3.11], [12.26, 13.21, 0.96], [10.68, 12.54, 11.7], [13.66, 6.69, 1.81], [7.59, 11.92, 8.86], [2.09, 1.53, 9.09], [4.33, 14.4, 6.82], [4.34, 1.65, 12.3]]}}, "density": {"method": "The volume that VASP's r²SCAN+rVV10 gave after the learned potential's quench.", "known_error": "It was about 4% under the measured density in 32 chalcogenide glasses and films.", "g_per_cm3": 5.67}, "thermal_conductivity": {"method": "Calculated by the harmonic theory of Allen and Feldman, in r²SCAN+rVV10 without spin, by our plane-wave PAW DFT code. That relaxed the cell's atoms again at its volume, to 0.003 eV/Å, and found its force constants by perturbation theory, at 300 eV and Γ. They were interpolated to 4×4×4 wavevectors. The long-ranged forces of the Born charges are left out in this cell, where the filled and empty levels at that k-point, which may be a defect's, lie within 0.5 eV, and the levels there are smeared by 0.05 eV. A mode's diffusivity sums its couplings to the others by the heat flux, and we gave that sum's delta function a Gaussian's standard deviation of 0.32 meV, which is four spacings of the lower half of the modes. The modes have Bose–Einstein statistics, and the structure is frozen at every temperature. Anharmonicity, the long free paths of sound waves, any electrons' heat and a film's interfaces are left out.", "known_error": "It usually reads low, and it failed its check on changes. For about 35 chalcogenide glasses and films at room temperature, it gave a median of about 0.75 of the measured value, and 0.6 to 1.15 for eight in ten. Most bulk selenides read about 0.7, as did Ge₂Sb₂Te₅, the best-measured film, while one laboratory's films and two Te-rich glasses mostly read high. It followed the changes among bulk Ge–Ga–Se glasses, but among like tellurides it did worse than assuming none. Other temperatures are unchecked, and many such glasses soften or crystallise below 600 K.", "at_300_k_w_per_m_k": 0.164, "along_x_y_and_z_at_300_k_w_per_m_k": [0.169, 0.154, 0.167], "by_temperature_w_per_m_k": {"100 K": 0.152, "150 K": 0.159, "200 K": 0.162, "250 K": 0.163, "300 K": 0.164, "400 K": 0.164, "500 K": 0.165, "600 K": 0.165}}, "notes_on_the_results": {"remarks": ["1 of the 6 melts showed Bragg peaks at first, and ended amorphous only when cooled again, faster."]}, "run_times": ["r²SCAN+rVV10 relaxation, perturbation theory and Allen–Feldman sums in our DFT code (100 atoms): 1,015 s on 16 vCPUs (AMD EPYC)."]}